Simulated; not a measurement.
{"formula": "TlCm3O6", "space_group": "Cmc2_1", "property": "band gap", "method": {"name": "HSE06, without phonons or spin–orbit coupling", "program": "dft", "known_error": "We have no test on such magnets, and in our tests on four magnetic dioxides of actinides HSE06 missed the measured gap by 0.3 eV on average."}, "notes": ["Whether the gap is direct is judged in the zone of the magnetic cell, which is twice as large as the crystal's primitive cell and folds its bands.", "Spin–orbit coupling, which is left out, may narrow this gap.", "In our tests on 202 insulators with thallium, it took 0.15 eV off the gap in the median, and up to 1.0.", "HSE06 with spin–orbit coupling isn't set up here for magnets.", "The remaining notes are on the crystal's structure and ground state.", "Nearly all the compounds of Cm from which the hull is built are copies of like elements' compounds, so a missing competing phase is likelier than usual.", "The ground state's band edges weren't searched for again with spin–orbit coupling, so its gap with that may be too wide. The ground state's two gaps alone don't show whether spin–orbit coupling has inverted the bands.", "r²SCAN can choose the wrong magnetic order, or give one to a crystal that really has none."], "structure": {"cell": {"a": 9.222, "b": 11.542, "c": 5.774}, "sites": [["Tl", "4a", 0, 0.1808, 0], ["Cm", "4a", 0, 0.3994, 0.4346], ["Cm", "8b", 0.1963, 0.1059, 0.4916], ["O", "4a", 0, 0.0226, 0.2058], ["O", "4a", 0, 0.2213, 0.6464], ["O", "8b", 0.16, 0.4818, 0.713], ["O", "8b", 0.1656, 0.2664, 0.2146]], "relaxed_in": "r²SCAN", "starting_structure": "a guess, made by putting other elements into another crystal's structure, with its cell estimated from like compounds, by learned potentials and a fit to DFT's volumes"}, "values": {"band_gap_eV": 1.85, "gap_type": "indirect", "least_direct_gap_eV": 1.96, "band_gap_with_spin_orbit_eV": null}, "ground_state": {"method": "r²SCAN", "program": "dft", "energy_above_hull_meV_per_atom": 7, "band_gap_eV": 0.58, "band_gap_with_spin_orbit_eV": 0.29, "magnetic_order": "antiferromagnetic"}, "run_times": {"this_property": ["HSE06 single point with band energies (40 atoms, 12 k-points, bands at 6 k-points, spin-polarised): 17 min on 32 vCPUs (Intel Xeon)."]}}